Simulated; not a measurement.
{"formula": "C11H15N5OS2", "space_group": "P-1", "property": "electric field gradients and quadrupole couplings", "method": {"name": "r²SCAN+rVV10", "program": "dft", "known_error": "In our tests on 74 crystals, 83 quadrupole couplings of various elements lay typically 10% from the measured ones, and within 25% four times in five, though small ones can be far off."}, "notes": ["The gradients are for atoms at rest. Vzz is the tensor's principal value of largest size. A coupling is the size of eQVzz/h, for the isotope's tabulated quadrupole moment Q (Stone, IAEA, INDC(NDS)-0833, 2021). A site's number counts its element's sites in the structure's order.", "Our tests had no ²H, and no ¹⁴N in a molecule. Where water or a CH₃, NH₃ or NH₄ group turns, a measured coupling is an average, and can be far smaller.", "The remaining notes are on the crystal's structure and ground state.", "In a crystal of molecules, the gap in r²SCAN+rVV10 was typically 35 to 45% narrower than by G₀W₀ in our tests."], "caution": "Some of these results are doubtful; see the notes after them.", "values": {"sites": {"C1": {"Vzz_1e21_V_per_m2": 3.06, "asymmetry": 0.25}, "C2": {"Vzz_1e21_V_per_m2": 5.41, "asymmetry": 0.19}, "C3": {"Vzz_1e21_V_per_m2": 1.12, "asymmetry": 0.45}, "C4": {"Vzz_1e21_V_per_m2": -0.47, "asymmetry": 0.69}, "C5": {"Vzz_1e21_V_per_m2": -2.21, "asymmetry": 0.61}, "C6": {"Vzz_1e21_V_per_m2": 0.77, "asymmetry": 0.5}, "C7": {"Vzz_1e21_V_per_m2": -2.38, "asymmetry": 0.19}, "C8": {"Vzz_1e21_V_per_m2": 3.26, "asymmetry": 0.68}, "C9": {"Vzz_1e21_V_per_m2": 0.69, "asymmetry": 0.29}, "C10": {"Vzz_1e21_V_per_m2": -1.42, "asymmetry": 0.19}, "C11": {"Vzz_1e21_V_per_m2": -2.21, "asymmetry": 0.17}, "H1": {"Vzz_1e21_V_per_m2": 2.76, "asymmetry": 0.04, "isotope": "2H", "quadrupole_coupling_size_MHz": 0.191, "highest_NQR_line_MHz": 0.145}, "H2": {"Vzz_1e21_V_per_m2": 2.84, "asymmetry": 0.05, "isotope": "2H", "quadrupole_coupling_size_MHz": 0.196, "highest_NQR_line_MHz": 0.15}, "H3": {"Vzz_1e21_V_per_m2": 2.78, "asymmetry": 0.07, "isotope": "2H", "quadrupole_coupling_size_MHz": 0.192, "highest_NQR_line_MHz": 0.147}, "H4": {"Vzz_1e21_V_per_m2": 2.41, "asymmetry": 0.07, "isotope": "2H", "quadrupole_coupling_size_MHz": 0.166, "highest_NQR_line_MHz": 0.127}, "H5": {"Vzz_1e21_V_per_m2": 2.68, "asymmetry": 0.03, "isotope": "2H", "quadrupole_coupling_size_MHz": 0.185, "highest_NQR_line_MHz": 0.14}, "H6": {"Vzz_1e21_V_per_m2": 2.79, "asymmetry": 0.08, "isotope": "2H", "quadrupole_coupling_size_MHz": 0.193, "highest_NQR_line_MHz": 0.148}, "H7": {"Vzz_1e21_V_per_m2": 2.77, "asymmetry": 0.03, "isotope": "2H", "quadrupole_coupling_size_MHz": 0.191, "highest_NQR_line_MHz": 0.145}, "H8": {"Vzz_1e21_V_per_m2": 2.65, "asymmetry": 0.08, "isotope": "2H", "quadrupole_coupling_size_MHz": 0.183, "highest_NQR_line_MHz": 0.141}, "H9": {"Vzz_1e21_V_per_m2": 2.83, "asymmetry": 0.04, "isotope": "2H", "quadrupole_coupling_size_MHz": 0.195, "highest_NQR_line_MHz": 0.148}, "H10": {"Vzz_1e21_V_per_m2": 2.64, "asymmetry": 0.09, "isotope": "2H", "quadrupole_coupling_size_MHz": 0.183, "highest_NQR_line_MHz": 0.141}, "H11": {"Vzz_1e21_V_per_m2": 2.82, "asymmetry": 0.08, "isotope": "2H", "quadrupole_coupling_size_MHz": 0.195, "highest_NQR_line_MHz": 0.15}, "H12": {"Vzz_1e21_V_per_m2": 2.78, "asymmetry": 0.03, "isotope": "2H", "quadrupole_coupling_size_MHz": 0.192, "highest_NQR_line_MHz": 0.145}, "H13": {"Vzz_1e21_V_per_m2": 2.77, "asymmetry": 0.02, "isotope": "2H", "quadrupole_coupling_size_MHz": 0.191, "highest_NQR_line_MHz": 0.145}, "H14": {"Vzz_1e21_V_per_m2": 2.76, "asymmetry": 0.04, "isotope": "2H", "quadrupole_coupling_size_MHz": 0.191, "highest_NQR_line_MHz": 0.145}, "H15": {"Vzz_1e21_V_per_m2": 2.78, "asymmetry": 0.03, "isotope": "2H", "quadrupole_coupling_size_MHz": 0.192, "highest_NQR_line_MHz": 0.146}, "O": {"Vzz_1e21_V_per_m2": -17.8, "asymmetry": 0.34, "isotope": "17O", "quadrupole_coupling_size_MHz": 11.0, "highest_NQR_line_MHz": 3.24}, "N1": {"Vzz_1e21_V_per_m2": -8.88, "asymmetry": 0.78, "Vzz_axis": "at 32° to its shortest bond (to C)", "isotope": "14N", "quadrupole_coupling_size_MHz": 4.39, "highest_NQR_line_MHz": 4.15}, "N2": {"Vzz_1e21_V_per_m2": -7.79, "asymmetry": 0.05, "Vzz_axis": "at 52° to its shortest bond (to C)", "isotope": "14N", "quadrupole_coupling_size_MHz": 3.85, "highest_NQR_line_MHz": 2.94}, "N3": {"Vzz_1e21_V_per_m2": -6.43, "asymmetry": 0.48, "Vzz_axis": "at 90° to its shortest bond (to C)", "isotope": "14N", "quadrupole_coupling_size_MHz": 3.18, "highest_NQR_line_MHz": 2.76}, "N4": {"Vzz_1e21_V_per_m2": -8.62, "asymmetry": 0.65, "Vzz_axis": "at 46° to its shortest bond (to C)", "isotope": "14N", "quadrupole_coupling_size_MHz": 4.26, "highest_NQR_line_MHz": 3.88}, "N5": {"Vzz_1e21_V_per_m2": -9.02, "asymmetry": 0.35, "Vzz_axis": "at 46° to its shortest bond (to C)", "isotope": "14N", "quadrupole_coupling_size_MHz": 4.46, "highest_NQR_line_MHz": 3.74}, "S1": {"Vzz_1e21_V_per_m2": -24.2, "asymmetry": 0.81, "isotope": "33S", "quadrupole_coupling_size_MHz": 40.5, "highest_NQR_line_MHz": 22.4}, "S2": {"Vzz_1e21_V_per_m2": 15.6, "asymmetry": 0.63, "isotope": "33S", "quadrupole_coupling_size_MHz": 26.3, "highest_NQR_line_MHz": 14.0}}}, "structure": {"cell": {"a": 8.701, "b": 9.85, "c": 9.91, "alpha": 58.38, "beta": 80.76, "gamma": 68.77}, "sites": [["C", "2i", 0.0054, 0.2051, 0.0454], ["C", "2i", 0.0645, 0.849, 0.7902], ["C", "2i", 0.0447, 0.6519, 0.7208], ["C", "2i", 0.1688, 0.7076, 0.758], ["C", "2i", 0.2061, 0.6067, 0.374], ["C", "2i", 0.2735, 0.7751, 0.6142], ["C", "2i", 0.3012, 0.4183, 0.3123], ["C", "2i", 0.2995, 0.171, 0.5858], ["C", "2i", 0.2801, 0.5586, 0.902], ["C", "2i", 0.315, 1.0042, 0.1516], ["C", "2i", 0.4544, 0.0894, 0.6843], ["H", "2i", 0.0285, 0.2441, 0.3869], ["H", "2i", -0.0401, 0.6142, 0.8168], ["H", "2i", 0.05, 0.3102, 0.0048], ["H", "2i", 0.0931, 0.7506, 0.0395], ["H", "2i", 0.1114, 0.546, 0.7019], ["H", "2i", 0.1583, 0.7294, 0.3641], ["H", "2i", 0.1966, 0.8811, 0.51], ["H", "2i", 0.192, 0.1647, 0.6598], ["H", "2i", 0.2095, 0.4951, 1.0027], ["H", "2i", 0.308, 0.1034, 0.5248], ["H", "2i", 0.3493, 0.3454, 0.2539], ["H", "2i", 0.3427, 0.6742, 0.5887], ["H", "2i", 0.3615, 0.8167, 0.6375], ["H", "2i", 0.3576, 0.599, 0.9406], ["H", "2i", 0.3606, 0.4654, 0.8706], ["O", "2i", 0.0369, 0.9968, 0.6901], ["N", "2i", 0.2132, 0.466, 0.5101], ["N", "2i", 0.2596, 0.5838, 0.2484], ["N", "2i", 0.2736, 0.3468, 0.4681], ["N", "2i", 0.3078, 0.1104, 0.196], ["N", "2i", 0.4394, 0.0553, 0.2905], ["S", "2i", 0.1654, 0.0355, 0.032], ["S", "2i", 0.5106, 0.1746, 0.7757]], "relaxed_in": "r²SCAN+rVV10", "starting_structure": "a measured one from the Crystallography Open Database"}, "ground_state": {"method": "r²SCAN+rVV10", "program": "dft", "energy_above_hull_meV_per_atom": 244, "magnetic_order": "none"}, "notes_on_the_results": {"notes": ["By Löwdin's projections, N1's p orbital along the axis of Vzz holds 1.54 electrons, and the two across it 1.12 each on average; N4's p orbital along the axis of Vzz holds 1.53 electrons, and the two across it 1.12 each on average; N5's p orbital along the axis of Vzz holds 1.54 electrons, and the two across it 1.10 each on average. These counts move charge from anions to cations, so they compare only between sites with like neighbours, and to about 0.03 electron. In our tests such counts followed large changes of a gradient, but not always those of about 10%.", "Where the asymmetry is near 1, Vzz's sign and axis say little.", "The remaining notes are on the crystal's structure and ground state.", "Its volume ends 8% smaller than in the measured structure from which it began. The calculation leaves out thermal and zero-point expansion."]}, "run_times": {"this_property": ["r²SCAN+rVV10 single point with electric field gradients (68 atoms, 64 k-points): 79 s on 16 vCPUs (Intel Xeon).", "r²SCAN+rVV10 single point (68 atoms, 64 k-points): 1.9 min on 16 vCPUs (AMD EPYC).", "Together these used 52 vCPU-minutes."]}}